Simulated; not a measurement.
{"formula": "FePS3", "space_group": "C2/m", "property": "relaxed structure and ground state", "method": {"name": "rVV10", "program": "VASP 6.6.1", "in_general": "The crystal is relaxed with density functional theory in VASP, a plane-wave PAW code, using rVV10, a nonlocal van der Waals functional, with spin. DFT starts from a learned potential's guess (PET-MAD or PET-OMat) where that lies near the starting structure, and from the starting structure too where the guess goes far. A few collinear magnetic orders are tried wherever a moment survives, and the relaxation keeps the starting symmetry unless such an order lowers it. All this is at 0 K, for perfectly ordered crystals, without zero-point energy, spin–orbit coupling or a Hubbard U. VASP gives the energies, forces and stresses, and our own optimiser moves the atoms and the cell, with the stress corrected for the finite cutoff.", "caveats": ["This functional's exchange is a GGA's, which makes a magnetic insulator's gap far too narrow, or closes it. In our test rev-vdW-DF2 gave NiCl₂ 1.0 eV, where HSE06 gave 4.2."]}, "notes": ["This functional's exchange is a GGA's, which makes a magnetic insulator's gap far too narrow, or closes it. In our test rev-vdW-DF2 gave NiCl₂ 1.0 eV, where HSE06 gave 4.2."], "values": {"volume_Å3_per_atom": 19.64, "density_g_per_cm3": 3.09, "formation_energy_eV_per_atom": -0.262, "band_gap_eV": 0.49, "least_direct_gap_eV": 0.53, "magnetic_order": "antiferromagnetic", "net_spin_moment_μB_per_formula_unit": 0.0, "largest_atomic_spin_moment_μB": 3.24}, "structure": {"cell": {"a": 6.037, "b": 10.161, "c": 6.688, "beta": 106.71}, "sites": [["Fe", "4g", 0, 0.1391, 0], ["P", "4i", 0.4314, 0, 0.8266], ["S", "4i", 0.2641, 0, 0.2604], ["S", "8j", 0.2581, 0.3297, 0.2417]], "relaxed_in": "rVV10", "starting_structure": "a measured one from the Crystallography Open Database", "before_relaxation": {"space_group": "C2/m", "cell": {"a": 5.934, "b": 10.28, "c": 6.772, "beta": 107.2}, "sites": [["Fe", "4g", 0, 0.1672, 0], ["P", "4i", 0.4429, 0, 0.8292], ["S", "4i", 0.2508, 0, 0.2474], ["S", "8j", 0.2481, 0.3341, 0.2479]]}}, "measured": ["Measured at an unlisted temperature: a = 5.934 Å, b = 10.280 Å, c = 6.772 Å and β = 107.20° (Klingen et al., Zeitschrift für anorganische und allgemeine Chemie 401, 97, 1973; COD 1527654). The relaxed volume is 0.4% smaller. In the measured cell, the relaxed fractional coordinates put every atom within 0.29 Å of its measured place."], "notes_on_the_results": {"notes": ["Relaxed FePS₃: space group C2/m, 10 atoms in the primitive cell, 19.64 Å³ per atom, 3.09 g/cm³", "Neighbours: Fe has 6 S (2 at 2.44, 2 at 2.49 and 2 at 2.71 Å) and 1 Fe at 2.83 Å [FeS₆ octahedron, uneven bonds, angles 81 to 109°]. P has 3 S (2 at 2.05 and 1 at 2.08 Å) and 1 P at 2.23 Å. S1 has 1 P at 2.08 Å and 2 Fe at 2.44 Å. S2 has 1 P at 2.05 Å and 2 Fe at 2.49 and 2.71 Å.", "The strongest bonds, judged by their lengths, form layers, and the shortest contact between those is S–S at 3.62 Å.", "DFT ends in this structure both from the starting structure and from a learned potential's guess.", "Formation energy: −0.262 eV per atom, from ferromagnetic bcc Fe (space group Im-3m), black P (space group Cmce; measured enthalpies start from red P or else from white P, which lies higher) and orthorhombic S₈ (space group Fddd).", "Magnetism: antiferromagnetic, with no net moment. Spins are parallel out to 2.83 Å, and opposed in half of the Fe–Fe pairs at 3.77 Å. The spins form (110) layers 1.4 to 3.6 Å apart, two up and two down. The moments within atomic spheres, whose radii are about 0.4 of each atom's shortest bond and so grow with it, are Fe ±3.24; S1 ±0.08; S2 ±0.06 and ±0.01 μB.", "This is the lowest state found from 21 collinear starts. On one structure close to the final one, rougher runs with fewer k-points give the states these energies in meV per Fe, by the share of Fe–Fe pairs that are opposed: this order (none at 2.83 Å, half at 3.77 Å, all at 6.67 Å and none at 6.69 Å), −62; none at 2.83 Å, half at 3.77 Å, all at 6.67 Å and all at 6.69 Å, −62; none at 2.83 Å, all at 3.77 Å, none at 6.67 Å and none at 6.69 Å, −23; none at 2.83 Å, none at 3.77 Å, none at 6.67 Å and all at 6.69 Å, −12.1; parallel, 0; all at 2.83 Å, none at 3.77 Å, all at 6.67 Å and all at 6.69 Å, +97. With each relaxed and with the full k-points, this state lies 61 meV per Fe below parallel spins. The list leaves out further states, from +109 up. In the list, the state at 0 is a metal.", "Parallel spins gain 6.6 meV per Fe in another structure, to which an opposed order led, and the comparison allows for that.", "This order strains the crystal by up to 0.3% and shifts atoms by up to 0.02 Å, which is averaged out in the structure above.", "Band gap (rVV10): 0.49 eV, indirect. The least direct gap is 0.53 eV. That is in the zone of the magnetic cell, which is twice as large as the crystal's primitive cell and folds its bands."]}, "run_times": {"this_calculation": ["VASP, rVV10 single point, 15 runs (10 atoms, light settings): from 52 s (3×3×3 k-mesh, spin-polarised) to 4.0 min (135 k-points, spin-polarised) on 16 vCPUs, summing to 34 min.", "VASP, rVV10 single point, 19 runs (20 atoms, spin-polarised, light settings): from 2.5 min (96 k-points) to 9.9 min (80 k-points) on 32 vCPUs, summing to 92 min.", "The learned potential PET-OMat, finite-difference Hessian to precondition DFT's relaxation, 14 runs: from 7 s to 15 s (both of those: 20 atoms) on 4 vCPUs (Intel Xeon), summing to 2.5 min.", "VASP, rVV10 relaxation, 6 runs (10 atoms): from 2.6 min (63 k-points, 3 steps) to 54 min (240 k-points, spin-polarised, 10 steps) on 16 vCPUs, summing to 1.7 h.", "VASP, rVV10 relaxation, 8 runs (20 atoms, spin-polarised): from 16 min (64 k-points, 3 steps) to 93 min (147 k-points, 12 steps) on 32 vCPUs, summing to 4.4 h.", "VASP, rVV10 single point with band energies (20 atoms, 64 k-points, bands at 310 k-points, spin-polarised): 49 min on 32 vCPUs (AMD EPYC).", "Together these used 252 vCPU-hours."]}}